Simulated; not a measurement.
{"formula": "Cu3Si", "space_group": "Pm-3m", "property": "phonon spectrum", "method": {"name": "harmonic phonons by finite displacements in r²SCAN", "program": "The DFT code for the forces and phonopy 4.13 for the interpolation, with our own scripts for the force constants and sums", "known_error": "In our tests on crystals that r²SCAN makes metals without moments, the entropy at 298 K was typically 2% from the measured one and at worst 13% too low (13 crystals), the highest optical frequency at Γ, without any longitudinal shift, typically 4% and at worst 14% (14), and the zone's boundary wasn't tested."}, "notes": ["The force constants are from frozen waves at 6 distinct wavevectors, on a superlattice that is at least 12 Å across.", "The electrons are smeared by 0.15 eV, which weakens any anomaly that comes from the Fermi surface.", "The sums over the modes are given whether or not the crystal survives to each temperature, and leave out anharmonicity, thermal expansion and the electrons' part.", "The k-points can move a metal's low modes far: in our tests a denser mesh raised one by half in one metal, and made a large imaginary one real in another.", "An instability that the Fermi surface causes between the calculated wavevectors could be missed, as could a weak one to a uniform strain.", "The Debye temperature is that of a Debye spectrum with the same mean frequency, and can lie far from the usual one, which rests on the sound waves.", "The dispersion's lines are in the reciprocal axes of the conventional cell, and run from Γ up to the wave that doubles the primitive cell. A point with * is interpolated, which is least sure for the lowest branches, and can make a real mode imaginary."], "caution": "The crystal's structure or ground state is in some doubt; see the notes after the results.", "values": {"has_imaginary_modes": false, "highest_frequency_cm-1": 299, "optical_frequencies_at_gamma_cm-1": [145, 145, 145, 222, 222, 222, 283, 283, 283], "frequencies_at_zone_boundary_cm-1": {"M": [77, 128, 144, 144, 153, 153, 182, 220, 232, 234, 292, 292], "R": [96, 96, 96, 140, 140, 181, 181, 181, 270, 299, 299, 299], "X": [116, 116, 131, 131, 141, 179, 181, 217, 217, 246, 246, 270]}, "dispersion_cm-1": {"(ζ, 0, 0)": {"ζ = 0": [0, 0, 0, 145, 145, 145, 222, 222, 222, 283, 283, 283], "ζ = 1/8*": [37, 37, 63, 144, 146, 146, 219, 221, 221, 280, 280, 281], "ζ = 1/4*": [70, 70, 115, 142, 147, 147, 212, 218, 218, 270, 270, 277], "ζ = 3/8*": [98, 98, 141, 142, 142, 153, 199, 216, 216, 255, 255, 272], "ζ = 1/2": [116, 116, 131, 131, 141, 179, 181, 217, 217, 246, 246, 270]}, "(ζ, ζ, 0)": {"ζ = 0": [0, 0, 0, 145, 145, 145, 222, 222, 222, 283, 283, 283], "ζ = 1/8*": [43, 50, 91, 139, 148, 150, 214, 220, 223, 276, 277, 283], "ζ = 1/4": [74, 91, 122, 142, 152, 171, 191, 211, 231, 260, 269, 285], "ζ = 3/8*": [88, 111, 129, 143, 153, 164, 196, 209, 233, 240, 283, 289], "ζ = 1/2": [77, 128, 144, 144, 153, 153, 182, 220, 232, 234, 292, 292]}, "(ζ, ζ, ζ)": {"ζ = 0": [0, 0, 0, 145, 145, 145, 222, 222, 222, 283, 283, 283], "ζ = 1/8*": [54, 54, 110, 135, 151, 151, 212, 212, 227, 271, 281, 281], "ζ = 1/4*": [89, 89, 117, 156, 156, 174, 187, 187, 247, 261, 282, 282], "ζ = 3/8*": [99, 99, 102, 145, 145, 177, 177, 186, 260, 287, 291, 291], "ζ = 1/2": [96, 96, 96, 140, 140, 181, 181, 181, 270, 299, 299, 299]}}, "density_of_states": {"bin_width_cm-1": 20, "percent_of_modes": [0, 0, 1, 2, 8, 11, 8, 13, 10, 9, 6, 6, 8, 9, 11]}, "mean_frequency_cm-1": 185, "mean_frequency_by_element_cm-1": {"Cu": 162, "Si": 253}, "debye_temperature_of_the_mean_frequency_K": 355, "widest_gap_cm-1": 0, "zero_point_energy_meV_per_atom": 34.4, "vibrational_free_energy_meV_per_atom": {"50 K": 34, "100 K": 31, "200 K": 15, "298 K": -12, "600 K": -136, "1000 K": -361}, "vibrational_entropy_J_per_K_mol_atoms": {"50 K": 2.1, "100 K": 8.9, "200 K": 21.6, "298 K": 30.5, "600 K": 47.3, "1000 K": 59.9}, "isochoric_heat_capacity_J_per_K_mol_atoms": {"50 K": 5.5, "100 K": 14.5, "200 K": 21.3, "298 K": 23.2, "600 K": 24.5, "1000 K": 24.8}, "isochoric_specific_heat_at_298_K_J_per_g_K": 0.424, "mean_on_site_force_constant_N_per_m": {"Cu": 110, "Si": 110}, "rms_displacement_along_one_axis_at_298_K_Å": {"Cu": 0.083, "Si": 0.078}, "rms_displacement_along_one_axis_at_0_K_Å": {"Cu": 0.043, "Si": 0.051}}, "structure": {"cell": {"a": 3.596}, "sites": [["Cu", "3c", 0, 0.5, 0.5], ["Si", "1a", 0, 0, 0]], "relaxed_in": "r²SCAN", "starting_structure": "a calculated one from the Alexandria database"}, "ground_state": {"method": "r²SCAN", "program": "dft", "energy_above_hull_meV_per_atom": 36, "magnetic_order": "none"}, "notes_on_the_results": {"notes": ["The zone's boundary is listed only where a wave doubles the cell. The softest mode there has 100% of its kinetic energy on Cu. Cu moves furthest.", "The spectrum has no gap wider than 6 cm⁻¹.", "The remaining notes are on the crystal's structure and ground state.", "Another structure of this formula, one built by analogy in space group Pmmn, lies 24 meV per atom below the crystal."]}, "run_times": {"this_property": ["r²SCAN single point (4 atoms, 3,456 k-points): 6 s on 4 vCPUs (AMD EPYC).", "r²SCAN single point, 10 runs: from 11 s (4 atoms, 3,456 k-points) to 80 s (16 atoms, 864 k-points) on 16 vCPUs (AMD EPYC), summing to 5.7 min.", "phonopy, phonon spectrum and thermal properties from given force constants (4 atoms): 2 s on 4 vCPUs (AMD EPYC).", "phonopy, phonon density of states from given force constants (4 atoms): 2 s on 4 vCPUs (AMD EPYC).", "phonopy, phonon dispersion from given force constants (4 atoms): 2 s on 4 vCPUs (AMD EPYC).", "Together these used 91 vCPU-minutes."]}}